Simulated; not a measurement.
{"material": "LiGe", "space_group": "I4_1/a (88)", "method": "Plane-wave PAW DFT in our DFT code, on a perfect, fully ordered crystal, which may really be disordered, or stable only at another pressure or temperature. The main method, r²SCAN, relaxed it at 0 K within its space group, and searched its primitive cell for a lower electronic or magnetic state. Its Fermi surface is in r²SCAN, PBEsol, LAK (the meta-GGA of Lebeda, Aschebrock and Kümmel), HSE06 and r²SCAN with spin–orbit coupling, all from that structure and any moments, with no further search. Spin–orbit coupling is left out unless it's named. The interpolated bands were cut into sheets at a row of energies, for a thermal mean at 295 K, and Chambers's formula was summed over the electrons' semiclassical orbits on them, without magnetic breakdown. Except in any section on phonons, the scattering isn't calculated. Every state is assumed to have either the same mean free path λ or the same relaxation time, whose size then cancels from the weak-field Hall coefficient.", "definitions": "The Hall tensor R is that of E = (R B) × J, and is negative for electrons. Its mean is a third of its trace. The Hall density is 1/|eR|, from that mean, and counts the carriers only for a single round pocket. ρλ is the resistivity times an equal path, and its mean is that of the mean conductivity. The Hall mobility is the size of the mean R over the mean resistivity, so in an anisotropic metal it mixes directions. It's left out where the anisotropy is extreme, or puts it above the mobility for every choice of axes. The ballistic conductance is per area of the named plane. x lies along a, y in the plane of a and b, and z at right angles to both.", "tests": "Our tests, as shares of a Hall tensor's largest component (or of 0.5e-10 m³/C, if that is more), for assumed scattering: in the main method, finer meshes and sheets moved about 4,000 metals' tensors at 0 K by a median 0.3%, about one in 100 by over 10%, and the worst by 56%. Our own sum over the triangles stands in for the orbits where the usual sheets failed, where ρλ differs over tenfold between directions, or where the tensors at 0 and 295 K lie very far apart. In PBEsol, VASP with BoltzTraP2 repeated 131 cells of up to 8 atoms within a median 2.5% for equal paths and 5% for equal times, though a tenth were over about 20% off, and the worst 73%. The finer settings moved the mean transverse magnetoresistance at 100 T nm by a median 0.3% of itself and up to 20%, where it's over 0.001%. HSE06's k-mesh is twice as coarse as the others', and neither it nor the phonons' meshes were tested.", "lab_check": "Our Hall coefficients missed their lab check, which was fixed beforehand for equal paths. In 15 nonmagnetic compounds at room temperature, two of them silicides and none an aluminide, the main method's differed from the measured ones by a median 59%, with one sign wrong, and 5 of 14 elements' signs were wrong too. For equal times the compounds' differed by 57%, with no sign wrong. With the phonons' own scattering they differed by 39%, with no sign wrong, in the 14 that gave a value. Most of the measurements are of films or were read off figures, and three doubtful ones were left out. Other studies of three of our worst misses, which we looked for only afterwards, differ from those used by up to tenfold and lie nearer to ours, so these figures may overstate our errors up to twofold.", "series": ["The Ge–Li system: Hall coefficients"], "doubts": ["Some of these results are doubtful; see the notes after them."], "with_the_phonons'_scattering": "Its phonons weren't calculated, so its stability is unchecked too.", "Hall_coefficient_at_295_K_for_assumed_scattering_1e-10_m3_C": {"r²SCAN": {"equal_mean_free_paths": {"field along a": -48.2, "field along c": -49.8, "mean": -48.7}, "equal_relaxation_times": {"field along a": -55.7, "field along c": 23.4, "mean": -29.4}}, "PBEsol": {"equal_mean_free_paths": {"field along a": -7.55, "field along c": -6.13, "mean": -7.08}, "equal_relaxation_times": {"field along a": -0.109, "field along c": 20.1, "mean": 6.63}}, "LAK": {"equal_mean_free_paths": {"field along a": -132.0, "field along c": -179.0, "mean": -148.0}, "equal_relaxation_times": {"field along a": -158.0, "field along c": 71.2, "mean": -81.9}}, "HSE06": {"equal_mean_free_paths": {"field along a": -89.5, "field along c": -103.0, "mean": -94.0}, "equal_relaxation_times": {"field along a": -130.0, "field along c": 18.2, "mean": -80.5}}, "r²SCAN with spin–orbit coupling": {"equal_mean_free_paths": {"field along a": -47.4, "field along c": -50.0, "mean": -48.3}, "equal_relaxation_times": {"field along a": -53.6, "field along c": 20.6, "mean": -28.9}}}, "its_mean_for_equal_paths": {"sign": "All 5 methods with a value have it negative, though they share that assumption.", "range_across_methods_1e-10_m3_C": 141.0, "as_percent_of_their_mean_size": 200.0, "equal_times_give_the_opposite_sign_in": ["PBEsol"]}, "from_that_mean": {"r²SCAN": {"sign": "as of electrons", "Hall_density_1e22_per_cm3": 0.128, "Hall_density_per_atom": 0.0219, "Hall_mobility_for_each_nm_of_path_cm2_V_s": 3.03}, "LAK": {"sign": "as of electrons", "Hall_density_1e22_per_cm3": 0.0422, "Hall_density_per_atom": 0.00721, "Hall_mobility_for_each_nm_of_path_cm2_V_s": 4.45}, "HSE06": {"sign": "as of electrons", "Hall_density_1e22_per_cm3": 0.0664, "Hall_density_per_atom": 0.0113, "Hall_mobility_for_each_nm_of_path_cm2_V_s": 3.89}, "r²SCAN with spin–orbit coupling": {"sign": "as of electrons", "Hall_density_1e22_per_cm3": 0.129, "Hall_density_per_atom": 0.0221, "Hall_mobility_for_each_nm_of_path_cm2_V_s": 3.06}}, "by_band_in_r²SCAN_for_equal_paths": {"about": "The bands near the Fermi level, upwards in energy, but for those with next to no part. Two that a screw axis sticks together on a face of the zone count as one.", "bands": [{"percent_of_the_conductivity": 0.0, "part_of_the_mean_Hall_coefficient_1e-10_m3_C": 0.182}, {"percent_of_the_conductivity": 0.1, "part_of_the_mean_Hall_coefficient_1e-10_m3_C": 0.561}, {"percent_of_the_conductivity": 48.0, "part_of_the_mean_Hall_coefficient_1e-10_m3_C": 76.9}, {"percent_of_the_conductivity": 51.7, "part_of_the_mean_Hall_coefficient_1e-10_m3_C": -126.0}, {"percent_of_the_conductivity": 0.1, "part_of_the_mean_Hall_coefficient_1e-10_m3_C": -0.696}]}, "magnetoresistance": {"about": "The rise of the resistivity in a field, in % and to no finer than 0.001, for equal paths. It depends only on the field times the path. A mean is over fields and currents along x, y and z. These values have no lab check.", "transverse_mean": {"r²SCAN": {"100 T nm": 3.4, "1000 T nm": 160.0}, "PBEsol": {"100 T nm": 3.3, "1000 T nm": 120.0}, "LAK": {"100 T nm": 4.6, "1000 T nm": 240.0}, "HSE06": {"100 T nm": 4.2, "1000 T nm": 210.0}, "r²SCAN with spin–orbit coupling": {"100 T nm": 3.3, "1000 T nm": 160.0}}, "longitudinal_mean": {"r²SCAN": {"100 T nm": 1.3, "1000 T nm": 22.0}, "PBEsol": {"100 T nm": 1.4, "1000 T nm": 28.0}, "LAK": {"100 T nm": 1.3, "1000 T nm": 15.0}, "HSE06": {"100 T nm": 1.5, "1000 T nm": 20.0}, "r²SCAN with spin–orbit coupling": {"100 T nm": 1.2, "1000 T nm": 21.0}}, "in_r²SCAN_at_100_T_nm": {"field along x": {"current along x": 1.3, "current along y": 3.2, "current along z": 3.5}, "field along y": {"current along x": 3.2, "current along y": 1.3, "current along z": 3.5}, "field along z": {"current along x": 3.3, "current along y": 3.3, "current along z": 1.2}}}, "Fermi_surface": {"r²SCAN": {"rho_lambda_1e-16_ohm_m2": {"along a": 152.0, "along c": 183.0, "mean": 161.0}, "mean_speed_1e5_m_s": 4.25, "ballistic_conductance_1e15_S_m2": {"(001)": 0.0418, "(100)": 0.0481, "(110)": 0.0485, "(101)": 0.0447, "(111)": 0.0456}}, "PBEsol": {"rho_lambda_1e-16_ohm_m2": {"along a": 72.8, "along c": 76.9, "mean": 74.1}, "mean_speed_1e5_m_s": 4.7, "ballistic_conductance_1e15_S_m2": {"(001)": 0.0985, "(100)": 0.102, "(110)": 0.103, "(101)": 0.1, "(111)": 0.1}}, "LAK": {"rho_lambda_1e-16_ohm_m2": {"along a": 313.0, "along c": 378.0, "mean": 332.0}, "mean_speed_1e5_m_s": 3.56, "ballistic_conductance_1e15_S_m2": {"(001)": 0.0193, "(100)": 0.0232, "(110)": 0.0232, "(101)": 0.0217, "(111)": 0.0223}}, "HSE06": {"rho_lambda_1e-16_ohm_m2": {"along a": 227.0, "along c": 277.0, "mean": 242.0}, "mean_speed_1e5_m_s": 3.99, "ballistic_conductance_1e15_S_m2": {"(001)": 0.0272, "(100)": 0.0321, "(110)": 0.0322, "(101)": 0.0297, "(111)": 0.0305}}, "r²SCAN with spin–orbit coupling": {"rho_lambda_1e-16_ohm_m2": {"along a": 149.0, "along c": 179.0, "mean": 158.0}, "mean_speed_1e5_m_s": 4.25, "ballistic_conductance_1e15_S_m2": {"(001)": 0.0424, "(100)": 0.0489, "(110)": 0.0494, "(101)": 0.0456, "(111)": 0.0465}}}, "at_0_K": {"Hall_coefficient_1e-10_m3_C": {"r²SCAN": {"equal_mean_free_paths": {"field along a": -54.3, "field along c": -56.9, "mean": -55.1}, "equal_relaxation_times": {"field along a": -68.9, "field along c": 15.9, "mean": -40.6}}, "PBEsol": {"equal_mean_free_paths": {"field along a": -8.48, "field along c": -11.9, "mean": -9.62}, "equal_relaxation_times": {"field along a": -2.0, "field along c": 18.0, "mean": 4.67}}, "LAK": {"equal_mean_free_paths": {"field along a": -205.0, "field along c": -276.0, "mean": -228.0}, "equal_relaxation_times": {"field along a": -226.0, "field along c": 50.4, "mean": -134.0}}, "HSE06": {"equal_mean_free_paths": {"field along a": -111.0, "field along c": -127.0, "mean": -117.0}, "equal_relaxation_times": {"field along a": -172.0, "field along c": 1.16, "mean": -115.0}}, "r²SCAN with spin–orbit coupling": {"equal_mean_free_paths": {"field along a": -55.1, "field along c": -59.5, "mean": -56.6}, "equal_relaxation_times": {"field along a": -67.0, "field along c": 12.4, "mean": -40.5}}}, "largest_change_of_a_component_with_finer_meshes_and_sheets_in_r²SCAN": {"equal_mean_free_paths": {"1e-10_m3_C": 0.066, "percent_of_the_largest_component": 0.1}, "equal_relaxation_times": {"1e-10_m3_C": 0.18, "percent_of_the_largest_component": 0.3}}}, "copper_calculated_likewise": {"Hall_coefficient_at_295_K_1e-10_m3_C": {"with_the_phonons'_scattering": {"r²SCAN": -0.399, "PBEsol": -0.389, "RPBE": -0.477}, "equal_mean_free_paths": {"r²SCAN": -0.357, "PBEsol": -0.358, "LAK": -0.35, "HSE06": -0.375}, "equal_relaxation_times": {"r²SCAN": -0.452, "PBEsol": -0.453, "LAK": -0.444, "HSE06": -0.472}}, "transverse_magnetoresistance_at_100_T_nm_percent": {"r²SCAN": 0.027, "PBEsol": 0.027, "LAK": 0.027, "HSE06": 0.028}}, "structure_in_r²SCAN": {"conventional_cell": {"lengths_A": [9.7359, 9.7359, 5.7645], "angles_deg": [90.0, 90.0, 90.0]}, "primitive_vectors_A": [[-4.868, 4.868, 2.8822], [4.868, -4.868, 2.8822], [4.868, 4.868, -2.8822]], "fractional_sites": [["Li", 0.4184, 0.133, 0.4447], ["Li", 0.6883, 0.9737, 0.5553], ["Li", 0.883, 0.9383, 0.2146], ["Li", 0.7237, 0.6684, 0.7854], ["Li", 0.3316, 0.117, 0.0553], ["Li", 0.0617, 0.2763, 0.9447], ["Li", 0.867, 0.3117, 0.2854], ["Li", 0.0263, 0.5816, 0.7146], ["Ge", 0.8176, 0.6234, 0.4088], ["Ge", 0.2146, 0.4088, 0.5912], ["Ge", 0.3734, 0.4646, 0.3058], ["Ge", 0.1588, 0.0676, 0.6942], ["Ge", 0.9324, 0.6266, 0.0912], ["Ge", 0.5354, 0.8412, 0.9088], ["Ge", 0.3766, 0.7854, 0.1942], ["Ge", 0.5912, 0.1824, 0.8058]]}, "notes_on_the_results": {"doubts": ["In r²SCAN, LAK, HSE06 and r²SCAN with spin–orbit coupling its Fermi surface is small, so a slight shift of its bands or slight doping could change these values greatly.", "For a field along at least one axis, the Hall coefficient's sign depends on the scattering.", "In r²SCAN its bands' parts of the mean Hall coefficient for equal paths nearly cancel, so unequal scattering could change even its sign."]}, "run_times": ["r²SCAN relaxation of the crystal, with a search for lower electronic states, in our DFT code (16 atoms): 792 s on 32 vCPUs (Intel Xeon).", "r²SCAN Fermi sheets at 295 K, with their orbits in a magnetic field, in our DFT code (16 atoms): 150 s on 16 vCPUs (Intel Xeon).", "r²SCAN Fermi sheets at 0 K, with their orbits in a magnetic field, in our DFT code, 2 runs (16 atoms): 42 to 72 s each on 16 vCPUs (AMD EPYC, Intel Xeon).", "PBEsol Fermi sheets at 295 K, with their orbits in a magnetic field, in our DFT code (16 atoms): 188 s on 16 vCPUs (Intel Xeon).", "PBEsol Fermi sheets at 0 K, with their orbits in a magnetic field, in our DFT code (16 atoms): 35 s on 16 vCPUs (Intel Xeon).", "LAK Fermi sheets at 295 K, with their orbits in a magnetic field, in our DFT code (16 atoms): 91 s on 16 vCPUs (Intel Xeon).", "LAK Fermi sheets at 0 K, with their orbits in a magnetic field, in our DFT code (16 atoms): 104 s on 16 vCPUs (Intel Xeon).", "HSE06 Fermi sheets at 295 K, with their orbits in a magnetic field, in our DFT code (16 atoms): 433 s on 16 vCPUs (Intel Xeon).", "HSE06 Fermi sheets at 0 K, with their orbits in a magnetic field, in our DFT code (16 atoms): 132 s on 16 vCPUs (AMD EPYC).", "r²SCAN with spin–orbit coupling Fermi sheets at 295 K, with their orbits in a magnetic field, in our DFT code (16 atoms): 281 s on 16 vCPUs (Intel Xeon).", "r²SCAN with spin–orbit coupling Fermi sheets at 0 K, with their orbits in a magnetic field, in our DFT code (16 atoms): 390 s on 16 vCPUs (Intel Xeon)."]}